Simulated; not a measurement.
{"formula": "V6PdSn", "space_group": "Pm-3", "property": "optical response and colour of a metal", "method": {"name": "r²SCAN", "program": "dft", "known_error": "In our tests on 21 metals, its reflectance near 633 nm missed the measured one by 4 percentage points in the median, but by 19 to 28 in copper, TiN and AuAl₂, and in an earlier test by 38 in VN."}, "notes": ["The spectrum is that of independent particles, without local fields or spin–orbit coupling. The free electrons' damping isn't calculated, but taken as 0.1 eV. The transitions between bands are smeared by 0.1 eV, and their lifetimes, which would smooth peaks and dips, are left out.", "A reflectance is a flat surface's at normal incidence, and the colour is that of its mirror reflection in daylight. They and ε are means over polarisations. The film is free-standing and has that mean ε, and the sunlight is AM1.5G. The sphere is far smaller than the wavelength, and a value for a range is a mean over photon energy.", "These are the figures of the magnetic order that is given, and can change much with that order. The plasma energy and colour can be far off if the moments are false. Its magnetic order, with its orbitals, has less symmetry than the structure, and so adds to any difference between polarisations. Domains, or warmth, would average that part out.", "The lowest plasmon is taken as the first energy at which ε₁ rises through zero with an ε₂ under 2, or under 5 if that zero is sharp. The strongest peak of energy loss can lie far higher. Over 8 eV ε₁ often grazes zero, so the plasmon can be many eV wide, and another zero could have counted. Its energy hasn't been tested against measurement.", "The remaining notes are on the crystal's structure and ground state.", "r²SCAN can give a metal moments that are too large, or that the real one lacks, and can choose the wrong order."], "caution": "The crystal's structure or ground state is in some doubt; see the notes after the results.", "structure": {"cell": {"a": 4.907}, "sites": [["V", "6f", 0.2428, 0, 0.5], ["Pd", "1a", 0, 0, 0], ["Sn", "1b", 0.5, 0.5, 0.5]], "relaxed_in": "r²SCAN", "starting_structure": "a calculated one from the Open Quantum Materials Database"}, "values": {"unscreened_plasma_energy_of_free_electrons_eV": 1.8, "polarisation_of_plasmon_and_onset": "in the direction in which the crystal conducts best", "lowest_plasmon_eV": 17.18, "interband_onset_eV": null, "reflectance_percent": {"450 nm": 57, "550 nm": 60, "633 nm": 59, "650 nm": 60}, "permittivity_at_633_nm": {"ε1": -0.12, "ε2": 29}, "interband_ε2": {"0.5 eV": 76, "0.75 eV": 61, "1 eV": 48, "1.25 eV": 46, "1.5 eV": 42, "2 eV": 29, "3 eV": 17, "5 eV": 8.6}, "plasmonic_quality_−ε1/ε2_at_633_nm": 0.0, "colour_CIELAB": {"L*": 82, "a*": 0, "b*": 3, "C*": 3}, "sunlight_absorbed_by_an_opaque_piece_percent": 38, "daylight_through_a_10_nm_film_percent": 16, "width_of_hyperbolic_range_eV": null, "absorption_of_a_small_sphere_in_water_um2_per_um3": {"400 to 700 nm": 12, "700 to 1350 nm": 3.4}, "mean_interband_ε2_from_800_to_2500_nm": 53}, "ground_state": {"method": "r²SCAN", "program": "dft", "energy_above_hull_meV_per_atom": 57, "magnetic_order": "antiferromagnetic"}, "notes_on_the_results": {"notes": ["The free electrons' plasma energy is 1.80 eV (2.0 at 55° from b, 1.7 at 39° from b and 1.7 at 37° from c). The plasmon is given for light polarised in the direction in which the crystal conducts best. That polarisation's ε₁ first rises through zero at 0.57 eV, but with an ε₂ of 66 that is too damped to count as a plasmon. The lowest zero that is sharp, or has little loss, is the plasmon at 17.18 eV.", "For light polarised in the direction in which the crystal conducts best, the ε₂ of the transitions between bands is already over 1 at 0.3 eV, the lowest energy that is looked at, so no onset is given. A clear window, in which it stays under 1 just above the plasmon, is looked for only where the plasmon lies under 5 eV.", "At 633 nm, by axis, ε is −1.2 + 30i at 44° from b, −1.2 + 30i at 35° from c and 1.9 + 26i at 55° from c. Depending on the polarisation, the reflectance runs from 57 to 60%, a contrast of 3 points.", "The absorption of a small sphere of it in water has no strong, clear peak between 0.5 and 5 eV, but rises to 63 μm² per μm³ by 5 eV. The sphere's plasmon needs ε₁ near −3.5 and a small ε₂.", "From 0.3 eV, the lowest energy that is looked at, to 0.57 eV, ε₁ is negative for one polarisation and positive for another, and that is the widest of several such stretches. But to count as hyperbolic it has to be larger in size than ε₂ in both, and no such range is 0.05 eV wide. Within that stretch it comes nearest at 0.47 eV, where ε is −22 + 82i at 55° from b and 22 + 83i at 35° from b.", "The order of its spins splits polarisations that the structure makes alike, so its contrast between polarisations and any hyperbolic range may owe something to that order, and aren't given as values.", "The remaining notes are on the crystal's structure and ground state.", "In its magnetic order, a distortion strains the crystal by up to 1.3% and shifts atoms by up to 0.03 Å, which is averaged out in the structure that is given."]}, "run_times": {"this_property": ["r²SCAN single point with independent-particle optics (8 atoms, 686 k-points, 129 bands, k·p interpolation between the k-points, spin-polarised): 85 s on 16 vCPUs (AMD EPYC)."]}}